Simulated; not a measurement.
{"formula": "Am3SbO7", "space_group": "P-1", "property": "relaxed structure and formation energy", "method": {"name": "r²SCAN", "program": "dft", "known_error": "On compounds of Pa to Cm in our tests, with or without rVV10, it missed over 50 measured formation enthalpies by 0.07 to 0.08 eV per atom and 147 volumes by 2.2% on average."}, "notes": ["DFT took every step of the relaxation. No distortion of lower symmetry was looked for, except any that an order of spins or orbitals brings, so the crystal may be unstable against one.", "The values with spin–orbit coupling rest on a further run, with no atom moved and the spins started along c. All the others leave it out. With Pa to Cm we haven't tested the coupling's effect on the formation energy against measurement, and it can differ much between functionals and between programs.", "The hull is built from a list of measured and predicted phases of these elements, in the same method. Most of those were relaxed by a learned potential and then loosely by DFT, which in a few left the potential's cell as it was.", "In our tests the cohesive energies of Th to Cm missed by up to 1 eV per atom.", "The density takes Am's mass number as 243.", "A label such as Am1 counts that element's sites, in the structure's order.", "Nearly all the compounds of Am from which the hull is built are copies of like elements' compounds, so a missing competing phase is likelier than usual.", "A partly filled 5f shell has several states in r²SCAN, and a calculation can end in one that is up to 0.1 eV per atom above the lowest, with another gap and another ranking of the magnetic orders. In our tests against measurement, r²SCAN bound trivalent americium too weakly, by about 0.8 eV for each Am atom, and tetravalent by 0.4. So it can make americium divalent where it really isn't.", "The moments on americium are the spins alone, without the orbital moment. In trivalent americium, the usual kind, the orbital moment cancels the spin, so americium may really have no moment.", "Americium has no stable isotope, so this crystal is radioactive.", "r²SCAN can choose the wrong magnetic order, or give one to a crystal that really has none."], "values": {"formation_energy_eV_per_atom": -2.8, "energy_above_hull_meV_per_atom": 8, "cohesive_energy_eV_per_atom": 5.46, "band_gap_eV": 0.12, "gap_is_direct": false, "least_direct_gap_eV": 0.14, "density_g_per_cm3": 10.17, "volume_Å3_per_atom": 14.29, "magnetic_order": "ferromagnetic", "kind_of_order_is_decided_in_this_method": true, "net_moment_μB_per_formula_unit": 18.0, "formation_energy_with_spin_orbit_eV_per_atom": -2.832, "band_gap_with_spin_orbit_eV": 0.12, "dimensions_of_bonding": 3, "is_polar": false, "nearest_neighbours_Å": {"Sb–O": 1.96, "Am–O": 2.22}, "neighbours": {"Am1": "8 O at 2.29 to 2.88 Å [distorted AmO₈ cube]", "Am2": "7 O at 2.36 to 2.54 Å", "Am3": "7 O at 2.22 to 2.55 Å", "Sb1 and Sb2": "6 O at 1.96 to 2.04 Å [SbO₆ octahedron, angles 84 to 96°]", "O1, O2, O4 and O5": "1 Sb at 1.96 to 2.04 Å and 3 Am at 2.38 to 2.63 Å", "O3": "2 Sb at 2.03 and 2.04 Å (144° apart) and 2 Am at 2.55 and 2.88 Å", "O6 and O7": "4 Am at 2.22 to 2.40 Å"}, "shortest_distances_of_other_pairs_Å": {"Am–Sb": 3.61, "Am–Am": 3.64, "Sb–Sb": 3.87}, "lowest_mixture_of_other_formulas": [{"formula": "Am6SbO12", "space_group": "R-3", "share_of_atoms": 0.72, "formation_energy_eV_per_atom": -2.997, "structure_is_by_analogy": true}, {"formula": "AmSbO4", "space_group": "P2_1/c", "share_of_atoms": 0.204, "formation_energy_eV_per_atom": -2.351, "structure_is_by_analogy": true}, {"formula": "Am3Sb5O12", "space_group": "I-43m", "share_of_atoms": 0.076, "formation_energy_eV_per_atom": -2.155, "structure_is_by_analogy": true}], "energy_above_that_mixture_meV_per_atom": 1}, "structure": {"cell": {"a": 6.61, "b": 6.504, "c": 7.736, "alpha": 72.75, "beta": 89.95, "gamma": 82.11}, "sites": [["Am", "2i", 0.2488, 0.4871, 0.3797], ["Am", "2i", 0.2599, 0.4725, 0.8802], ["Am", "2i", 0.463, 0.9955, 0.2528], ["Sb", "1a", 0, 0, 0], ["Sb", "1b", 0, 0, 0.5], ["O", "2i", 0.073, 0.6717, 0.6054], ["O", "2i", 0.0763, 0.678, 0.0554], ["O", "2i", 0.0869, 0.9431, 0.2651], ["O", "2i", 0.2797, 0.0649, 0.5148], ["O", "2i", 0.282, 0.0643, 0.954], ["O", "2i", 0.4375, 0.3551, 0.1647], ["O", "2i", 0.453, 0.3646, 0.6565]], "relaxed_in": "r²SCAN", "before_relaxation": {"source": "a guess, made by putting other elements into another crystal's structure, with its cell estimated from like compounds, by learned potentials and a fit to DFT's volumes", "space_group": "P-1", "cell": {"a": 6.545, "b": 6.595, "c": 7.705, "alpha": 73.16, "beta": 89.85, "gamma": 82.23}, "sites": [["Am", "2i", 0.2599, 0.4726, 0.3858], ["Am", "2i", 0.2626, 0.4665, 0.8824], ["Am", "2i", 0.4587, 0.9952, 0.2515], ["Sb", "1a", 0, 0, 0], ["Sb", "1b", 0, 0, 0.5], ["O", "2i", 0.0726, 0.6749, 0.6075], ["O", "2i", 0.0745, 0.6825, 0.049], ["O", "2i", 0.094, 0.9395, 0.2659], ["O", "2i", 0.286, 0.0645, 0.5144], ["O", "2i", 0.2879, 0.0652, 0.9545], ["O", "2i", 0.4394, 0.3552, 0.1651], ["O", "2i", 0.4506, 0.3632, 0.6563]]}}, "notes_on_the_results": {"notes": ["Through its 8 O, Am1 shares edges with 9 Am and 3 Sb. Through its 7 O, Am2 shares edges with 8 Am and 1 Sb, and corners with 1 Am and 2 Sb. Through its 7 O, Am3 shares edges with 7 Am and 2 Sb, and corners with 1 Am and 2 Sb. Through its 6 O, each Sb shares edges with 6 Am, and corners with 4 Am and 2 Sb (Sb–O–Sb 144°).", "The formation energy is relative to distorted double hcp Am (antiferromagnetic in r²SCAN, unlike the real metal), rhombohedral Sb and O₂ molecules.", "The crystal lies 8 meV per atom above another structure of this formula, one built by analogy with a form of Sm₃SbO₇, in space group Cmcm. That structure has a formation energy of −2.808 eV per atom and 14.3 Å³ per atom, and is listed with 22 atoms in its primitive cell. On its own mesh of k-points, that structure's gap is 0.1 eV in r²SCAN (a full calculation may find another magnetic order, and a gap that differs by about 1 eV).", "The relaxed crystal is itself among the listed phases, one built by analogy with a form of Gd₃SbO₇.", "The band gap is indirect, from a point near k = (0.29, 0.42, 0.19) to a point near k = (0.28, 0.07, −0.05). Both edges of the gap belong to the majority spin. The least direct gap within one spin lies at a point near k = (0.25, 0.12, −0.06). r²SCAN puts the filled 5f levels of americium too high and the empty ones too low, so the real gap may be much wider than r²SCAN's, as it was by 1.5 to 2 eV in our tests of three dioxides. Here k is in the reciprocal axes of the conventional cell.", "Spin–orbit coupling changes the gap by at most a third, and on average narrows the direct gaps by under a third of the least one, so the bands are taken not to be inverted by it."]}, "run_times": {"relaxation_and_ground_state": ["r²SCAN single point, 56 runs (spin-polarised): from 19 s (22 atoms, 48 k-points, light settings) to 7.4 min (44 atoms, 72 k-points) on 16 vCPUs, summing to 81 min.", "r²SCAN relaxation, 3 runs (spin-polarised): from 7.0 min (22 atoms, 144 k-points, 5 steps) to 12 min (22 atoms, 120 k-points, 8 steps) on 16 vCPUs, summing to 29 min.", "r²SCAN single point with band energies, 3 runs (22 atoms, spin-polarised): from 69 s (48 k-points, bands at 20 k-points) to 4.1 min (144 k-points, bands at 199 k-points) on 16 vCPUs (Intel Xeon), summing to 8.8 min.", "r²SCAN+SOC single point with band energies, 2 runs (22 atoms, 48 k-points): 12 min (bands at 20 k-points) and 44 min (with a search for the band edges over many further k-points) on 16 vCPUs (Intel Xeon).", "Together these used 47 vCPU-hours."]}}